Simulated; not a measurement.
{"formula": "Ba8Hf3Sb4O24", "space_group": "I4/mmm", "property": "band gap under pressure", "method": {"name": "r²SCAN, from cells of slightly less and more volume with the shape and atoms relaxed, at 0 K", "program": "dft", "known_error": "In our tests of r²SCAN on nine mostly stiff crystals without moments, the gap's dE/d ln V was on average 1.0 eV from the measured one and its dE/dP 7 meV per GPa, though a soft crystal's error per GPa can be many times that."}, "notes": ["The slopes leave out spin–orbit coupling, which can change them.", "The remaining notes are on the crystal's structure and ground state.", "The gap in r²SCAN is typically 20 to 30% too narrow, by our tests."], "structure": {"cell": {"a": 8.256, "c": 16.635}, "sites": [["Ba", "16m", 0.2336, 0.2336, 0.3816], ["Hf", "2a", 0, 0, 0], ["Hf", "4d", 0, 0.5, 0.25], ["Sb", "4c", 0, 0.5, 0], ["Sb", "4e", 0, 0, 0.2424], ["O", "4e", 0, 0, 0.1247], ["O", "4e", 0, 0, 0.3575], ["O", "8g", 0, 0.5, 0.1243], ["O", "8i", 0.2518, 0, 0], ["O", "8j", 0.2298, 0.5, 0], ["O", "16n", 0, 0.2468, 0.2436]], "relaxed_in": "r²SCAN", "starting_structure": "a guess, made by putting other elements into another crystal's structure, and relaxing or resizing it with learned potentials"}, "values": {"gap_slope_with_pressure_meV_per_GPa": 69.4, "gap_slope_with_log_volume_eV": -9.76, "least_direct_gap_slope_with_log_volume_eV": null, "hydrostatic_bulk_modulus_GPa": 141}, "ground_state": {"method": "r²SCAN", "program": "dft", "energy_above_hull_meV_per_atom": 0, "band_gap_eV": 4.16, "band_gap_with_spin_orbit_eV": 4.16, "magnetic_order": "none"}, "notes_on_the_results": {"notes": ["With 2% less and more volume (steps of 0.02 in ln V), and the shape and atoms relaxed, the pressure changes by +2.94 and −2.68 GPa, which is a bulk modulus of 141 GPa. Each 1% of volume changes a by 0.33% and c by 0.34%.", "The r²SCAN gap changes by +198 meV when squeezed and by −193 meV when stretched, so dE/d ln V is −9.76 eV and dE/dP is 69.4 meV per GPa.", "The least direct gap is given no slope, since the cell folds the bands of a smaller one."]}, "run_times": {"this_property": ["r²SCAN relaxation in a fixed cell, 5 runs (39 atoms, 75 k-points): from 11 s (2 steps) to 36 s (5 steps) on 16 vCPUs, summing to 1.8 min.", "r²SCAN single point with band energies, 3 runs (39 atoms, 16 k-points, bands at 15 k-points): 6 to 17 s each on 16 vCPUs, summing to 40 s.", "Together these used 39 vCPU-minutes."]}}